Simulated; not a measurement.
{"formula": "RhPt3Cu2", "space_group": "P4/mmm", "property": "electric field gradients and quadrupole couplings", "method": {"name": "r²SCAN", "program": "dft", "known_error": "These runs use the DFT code's usual PAW data, as the ground state did."}, "notes": ["The gradients are for atoms at rest. Vzz is the tensor's principal value of largest size. A coupling is the size of eQVzz/h, for the isotope's tabulated quadrupole moment Q (Stone, IAEA, INDC(NDS)-0833, 2021). A site's number counts its element's sites in the structure's order.", "Spin–orbit coupling is left out, which can move the gradients at and beside Pt. In our tests it moved some heavy elements' by next to nothing, and Bi's in Bi₂Se₃ by over half.", "The gradients are those of the magnetic state, whose order, uneven filling of the orbitals or slight distortion can give a site a gradient or an asymmetry that the structure's symmetry forbids. Where it makes a site's atoms differ, the largest is given. An NQR line leaves out the hyperfine field of that order, which would split it.", "The remaining notes are on the crystal's structure and ground state.", "The magnetic orders were compared without spin–orbit coupling, which is strong on Rh, and can change which is lowest.", "r²SCAN can give a metal moments that are too large, or that the real one lacks, and can choose the wrong order."], "caution": "Some of these results are doubtful; see the notes after them.", "structure": {"cell": {"a": 2.743, "c": 11.059}, "sites": [["Rh", "1a", 0, 0, 0], ["Pt", "1d", 0.5, 0.5, 0.5], ["Pt", "2h", 0.5, 0.5, 0.1752], ["Cu", "2g", 0, 0, 0.3386]], "relaxed_in": "r²SCAN", "starting_structure": "a calculated one from the Alexandria database"}, "values": {"sites": {"Rh": {"Vzz_1e21_V_per_m2": -3.55, "asymmetry": 0.0}, "Pt1": {"Vzz_1e21_V_per_m2": 4.6, "asymmetry": 0.0, "Vzz_axis": "along c"}, "Pt2": {"Vzz_1e21_V_per_m2": 3.38, "asymmetry": 0.0, "Vzz_axis": "along c"}, "Cu": {"Vzz_1e21_V_per_m2": -0.28, "asymmetry": 0.0, "isotope": "63Cu", "quadrupole_coupling_size_MHz": 1.49, "highest_NQR_line_MHz": 0.745}}}, "ground_state": {"method": "r²SCAN", "program": "dft", "energy_above_hull_meV_per_atom": 26, "magnetic_order": "ferromagnetic"}, "notes_on_the_results": {"notes": ["At Pt2, a coarser mesh of k-points changes the gradient by 6%.", "By Löwdin's projections in the DFT code, Pt1's d orbitals hold 9.17 electrons, and dxy + dx²−y² − (dxz + dyz)/2 − dz² is −0.15, with z along the axis of Vzz; Pt2's d orbitals hold 9.00 electrons, and dxy + dx²−y² − (dxz + dyz)/2 − dz² is −0.08, with z along the axis of Vzz. These counts move charge from anions to cations, so they compare only between sites with like neighbours, and to about 0.03 electron. A positive imbalance makes Vzz more positive, but uneven p orbitals, which aren't counted, often outweigh it.", "The gradient at Pt1 and Pt2 is what is left of large parts that cancel.", "At Rh and Cu, a coarser mesh of k-points may change the gradient by up to a quarter, or by 0.04 × 10²¹ V/m² where it is small.", "We haven't compared a gradient at Pt1 and Pt2 with measurement, so the known error doesn't cover it."]}, "run_times": {"this_property": ["r²SCAN single point with electric field gradients (6 atoms, 4,500 k-points, spin-polarised): 32 s on 16 vCPUs (Intel Xeon).", "r²SCAN single point with electric field gradients on a coarser k-mesh as a check (6 atoms, 2,048 k-points, spin-polarised): 2.2 min on 4 vCPUs (Intel Xeon).", "r²SCAN single point (6 atoms, 1,296 k-points, spin-polarised): 2.2 min on 4 vCPUs (Intel Xeon).", "Together these used 26 vCPU-minutes."]}}